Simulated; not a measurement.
{"material": "P4/mbm Ta₃B₂(100) on P-6m2 WC(10-10)", "family": "joints between two conductors", "design": {"substrate": "WC", "film": "Ta3B2", "fit": 1}, "method": "One abrupt interface between two stoichiometric slabs in vacuum, at 0 K, with the film strained to the substrate. Indices are on the axes of each space group's standard setting. Each crystal was relaxed beforehand in r²SCAN+rVV10 in VASP. The learned potential PET-MAD ranked its faces and endings, and with D3 chose the arrangement, and but for magnetic metals and some other magnets set the film's thinning and inner displacements and each slab's far face, which DFT holds as they are. r²SCAN+rVV10 in our DFT code (PAW, 480 eV, dipole correction) relaxed up to 6 Å on each side of the interface, and the same atoms of each slab alone, for up to three pairs of endings. The values are those of the pair with the highest work of separation less the cost of its two cuts, which is the potential's less what the bare slabs gain in DFT.", "check_against_measurements": {"summary": "The works were compared with published values for 30 pairs. The 6 pairs of solid elements, whose values rest on estimated surface energies, were 0.27 J/m² off (root mean square), but the 24 of a metal on a carbide, nitride or boride, mostly measured as liquid drops and then raised by 28% (the median by which the solid metals' calculated surface energies exceed their liquids' measured surface tensions), were 1.3 J/m² too high on average, and their differences hardly beat predicting none (1.15 against 1.26 J/m²). The work functions of 41 faces, nearly all of elements, were 0.31 eV off, and 0.11 eV too low on average. Works between other compounds, and the distance, are unchecked. About a fifth of the library was added after this comparison: most of its magnets, ordered alloys and semimetals, every crystal of over 24 atoms, and those with Pr, Nd or a noble gas.", "properties": {"work of separation": {"bar": "missed, with an error in a change of 1.18 J/m², against a bar of 0.45 and 1.44 for predicting no change", "least_change_taken_as_resolved": "1.45 J/m²"}, "contact potential": {"bar": "missed, with an error in a change of 0.41 eV, against a bar of 0.30 and 0.82 for predicting no change", "least_change_taken_as_resolved": "0.45 eV"}}}, "warnings": ["Nothing tests how far the two crystals would react in time, or whether this interface could be grown. Other faces, endings or oxygen contents can give very different values."], "substrate": {"formula": "WC", "space_group": "P-6m2", "lattice_lengths_A": [2.905, 2.905, 2.833], "face": "(10-10)", "cells_in_the_ending": 1, "outer_planes_before_relaxing": "C, W at 0.8 Å, C at 2.5 Å", "on_the_relaxed_bare_face": "each element's outermost atom lies at a depth of 0.0 Å for C and 0.6 Å for W", "bare_work_function_eV": 5.46}, "film": {"formula": "Ta3B2", "space_group": "P4/mbm", "lattice_lengths_A": [6.169, 6.169, 3.28], "face": "(100)", "cells_in_the_ending": 1, "outer_planes_before_relaxing": "B, Ta at 0.4 Å, Ta at 1.3 Å, B at 1.7 Å", "on_the_relaxed_bare_face": "each element's outermost atom lies at a depth of 0.0 Å for B and 0.2 Å for Ta", "note": "The lattice lengths are the unstrained crystal's, and the bare levels the strained film's.", "bare_work_function_eV": 4.62}, "fit": "2 cells of Ta₃B₂(100) on 5 of WC(10-10), with [010] along [1-21-6], in 41.1 Å² and 90 atoms; the film is strained by +3.4% and −1.7% in the plane and −0.1% along its normal", "values": {"work_of_separation_J_per_m2": 5.32, "shortest_distance_across_A": 1.51, "contact_potential_eV": -0.84}, "standard_errors": {"work_of_separation_J_per_m2": 0.2, "contact_potential_eV": 0.16, "shortest_distance_across_A": 0.08}, "definitions": {"work_of_separation_J_per_m2": "The energy to part the interface into two relaxed slabs, with the film still strained.", "shortest_distance_across_A": "The shortest distance between an atom of the substrate and one of the film.", "contact_potential_eV": "The film's work function less the substrate's, on the bare faces that join.", "standard_errors": "Rough allowances for tied endings, a field in a slab, charge in r²SCAN's bands or a semimetal's gap on the k-mesh. They aren't statistical, and leave out the method's own error."}, "search": ["the learned potential PET-MAD, with D3's dispersion, relaxed 30 placings of 3 pairs of endings, and has a work of separation of 5.07 J/m² for this one", "WC ends, before relaxing and in one cell of its face, in C, W at 0.8 Å, C at 2.5 Å", "Ta₃B₂ ends, before relaxing and in one cell of its face, in B, Ta at 0.4 Å, Ta at 1.3 Å, B at 1.7 Å"], "other_endings": ["in the same DFT with Ta₃B₂ ending in Ta, B at 0.4 Å, Ta at 1.1 Å, B at 1.8 Å, which ranks 0.14 J/m² behind: contact potential −1.17 eV and work of separation 4.93 J/m², with a bare work function of 4.29 eV for Ta₃B₂ and B–C nearest across (its joined cell's furthest atom, of C, moved 0.43 Å)", "in the same DFT with Ta₃B₂ ending in Ta, B at 0.7 Å, Ta at 1.1 Å, Ta at 2.0 Å, which ranks 0.84 J/m² behind: contact potential −1.79 eV and work of separation 4.49 J/m², with a bare work function of 3.67 eV for Ta₃B₂ and B–C nearest across (its joined cell's furthest atom, of Ta, moved 0.44 Å)", "another pair of endings ties with the first, in this ranking or in the potential's alone, so its values could have come first"], "bonding": "shortest distance across 1.51 Å (B–C, the film's atom first); contacts within 1.17 times their covalent radii and 0.7 Å of both atoms' shortest: B–C 4.9 per nm² at 1.51–1.55 Å, Ta–C 9.7 per nm² at 2.05–2.76 Å, Ta–W 4.9 per nm² at 2.76–3.21 Å", "structure": {"cell_A": [[-5.666, 2.905, 0.0], [-2.833, -5.81, 0.0], [0.0, 0.0, 38.4]], "symbols": "W C W C W C W C W C W C W C W C W C W C W C W C W C W C W C W C W C W C W C W C W C W C W C W C W C Ta B Ta Ta B Ta B Ta Ta B Ta B Ta Ta B Ta B Ta Ta B Ta B Ta Ta B Ta B Ta Ta B Ta B Ta Ta B Ta B Ta Ta B", "substrate_atoms": 50, "positions_from_the_learned_potential_A": [[-5.67, -2.91, 7.44], [-4.25, -1.45, 8.17], [-5.67, -1.45, 9.88], [-4.25, -2.9, 10.73], [-5.67, -2.9, 12.41], [-4.25, -1.45, 13.24], [-5.66, -1.46, 14.92], [-4.23, -2.91, 15.78], [-5.64, -2.91, 17.43], [-4.2, -1.44, 18.26], [-5.67, -0.0, 7.44], [-4.25, 1.45, 8.17], [-5.67, 1.45, 9.88], [-4.25, -0.0, 10.73], [-5.67, 0.0, 12.41], [-4.25, 1.45, 13.24], [-5.67, 1.46, 14.93], [-4.23, -0.0, 15.73], [-5.64, -0.01, 17.3], [-4.28, 1.4, 18.15], [-2.84, -2.91, 7.44], [-1.42, -1.45, 8.17], [-2.83, -1.45, 9.88], [-1.42, -2.9, 10.73], [-2.83, -2.9, 12.41], [-1.42, -1.45, 13.24], [-2.83, -1.46, 14.93], [-1.45, -2.91, 15.75], [-2.83, -2.92, 17.56], [-1.38, -1.48, 18.31], [-2.84, -0.0, 7.44], [-4.25, -4.36, 8.17], [-2.83, 1.45, 9.88], [-1.42, -0.0, 10.73], [-2.83, 0.0, 12.41], [-4.25, -4.36, 13.24], [-5.66, -4.35, 14.93], [-1.42, 0.0, 15.78], [-2.83, 0.0, 17.47], [-4.32, -4.35, 18.28], [-0.0, -0.0, 7.44], [-7.09, -1.45, 8.17], [-2.83, -4.36, 9.88], [-7.09, -2.9, 10.73], [-2.83, -5.81, 12.41], [-7.08, -1.45, 13.24], [-2.83, -4.36, 14.94], [-7.09, -2.9, 15.78], [-0.02, 0.0, 17.49], [-7.0, -1.44, 18.3], [-4.5, -2.65, 30.96], [-6.51, -1.62, 30.13], [-3.22, -5.11, 29.92], [-6.03, -3.67, 29.0], [-3.72, -3.04, 28.66], [-7.21, -1.24, 27.94], [-4.97, -2.4, 27.23], [-4.07, -4.67, 26.85], [-6.9, -3.21, 25.94], [-2.14, -3.84, 25.53], [-4.37, -2.7, 24.86], [-6.59, -1.56, 24.2], [-3.26, -5.09, 23.76], [-6.08, -3.64, 22.91], [-3.75, -3.02, 22.4], [-7.21, -1.24, 21.83], [-4.99, -2.39, 21.23], [-4.15, -4.61, 20.53], [-6.87, -3.25, 19.93], [-1.98, -3.88, 19.65], [-3.08, 0.25, 30.96], [-5.09, 1.29, 30.13], [-1.81, -2.2, 29.92], [-4.61, -0.77, 29.0], [-2.3, -0.13, 28.66], [-5.8, 1.66, 27.94], [-3.55, 0.51, 27.23], [-2.65, -1.76, 26.85], [-5.48, -0.31, 25.94], [-0.72, -0.94, 25.53], [-2.95, 0.2, 24.86], [-5.18, 1.35, 24.19], [-1.85, -2.18, 23.76], [-4.66, -0.74, 22.9], [-2.33, -0.1, 22.41], [-5.79, 1.65, 21.79], [-3.56, 0.53, 21.24], [-2.75, -1.7, 20.48], [-5.28, -0.42, 19.9], [-0.66, -1.01, 19.6]], "relaxed_positions_A": [[-5.67, -2.91, 7.44], [-4.25, -1.45, 8.17], [-5.67, -1.45, 9.88], [-4.25, -2.9, 10.73], [-5.67, -2.9, 12.41], [-4.25, -1.45, 13.24], [-5.67, -1.45, 14.91], [-4.24, -2.9, 15.76], [-5.65, -2.88, 17.42], [-4.19, -1.47, 18.28], [-5.67, -0.0, 7.44], [-4.25, 1.45, 8.17], [-5.67, 1.45, 9.88], [-4.25, -0.0, 10.73], [-5.67, 0.0, 12.41], [-4.25, 1.45, 13.24], [-5.67, 1.47, 14.91], [-4.24, -0.0, 15.74], [-5.66, 0.03, 17.37], [-4.23, 1.47, 18.02], [-2.84, -2.91, 7.44], [-1.42, -1.45, 8.17], [-2.83, -1.45, 9.88], [-1.42, -2.9, 10.73], [-2.83, -2.9, 12.41], [-1.42, -1.45, 13.24], [-2.83, -1.45, 14.93], [-1.43, -2.9, 15.76], [-2.84, -2.92, 17.48], [-1.45, -1.48, 18.24], [-2.84, -0.0, 7.44], [-4.25, -4.36, 8.17], [-2.83, 1.45, 9.88], [-1.42, -0.0, 10.73], [-2.83, 0.0, 12.41], [-4.25, -4.36, 13.24], [-5.66, -4.35, 14.92], [-1.42, 0.0, 15.77], [-2.83, 0.02, 17.44], [-4.32, -4.38, 18.3], [-0.0, -0.0, 7.44], [-7.09, -1.45, 8.17], [-2.83, -4.36, 9.88], [-7.09, -2.9, 10.73], [-2.83, -5.81, 12.41], [-7.08, -1.45, 13.24], [-2.83, -4.35, 14.93], [-7.09, -2.89, 15.76], [-0.01, 0.02, 17.46], [-7.02, -1.42, 18.25], [-4.57, -3.09, 30.97], [-6.57, -2.05, 30.15], [-3.29, -5.54, 29.94], [-6.1, -4.11, 29.02], [-3.78, -3.47, 28.68], [-7.28, -1.68, 27.96], [-5.04, -2.84, 27.25], [-4.14, -5.11, 26.87], [-6.97, -3.65, 25.96], [-2.21, -4.28, 25.55], [-4.43, -3.14, 24.88], [-6.66, -2.0, 24.21], [-3.33, -5.53, 23.75], [-6.13, -4.09, 22.93], [-3.81, -3.45, 22.44], [-7.3, -1.7, 21.83], [-5.02, -2.85, 21.23], [-4.18, -5.03, 20.56], [-6.87, -3.65, 19.94], [-2.18, -4.24, 19.56], [-3.15, -0.19, 30.97], [-5.16, 0.85, 30.15], [-1.87, -2.64, 29.94], [-4.68, -1.21, 29.02], [-2.37, -0.57, 28.68], [-5.86, 1.22, 27.96], [-3.62, 0.07, 27.25], [-2.72, -2.2, 26.87], [-5.55, -0.75, 25.96], [-0.79, -1.38, 25.55], [-3.02, -0.23, 24.88], [-5.25, 0.91, 24.19], [-1.91, -2.61, 23.75], [-4.71, -1.18, 22.92], [-2.4, -0.54, 22.42], [-5.86, 1.2, 21.76], [-3.63, 0.09, 21.2], [-2.83, -2.12, 20.59], [-5.45, -0.99, 19.93], [-0.66, -1.54, 19.53]], "largest_force_eV_per_A": 0.049}, "run_times": ["structure search with the learned potential PET-MAD and D3 (90 atoms): 179 s on 16 vCPUs (AMD EPYC).", "r²SCAN+rVV10 relaxation of a slab in our DFT code, 7 runs (40 to 90 atoms): 101 to 810 s each on 16 vCPUs (AMD EPYC, Intel Xeon).", "r²SCAN+rVV10 single point of a slab in our DFT code, 7 runs (40 to 90 atoms): 20 to 148 s each on 16 vCPUs (AMD EPYC)."]}